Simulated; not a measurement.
{"defect": "a vacancy of O", "place": "5.9 Å from the electrode's outer plane at interface 1, in the amorphous SiO₂", "stack": "amorphous SiO₂ between TaN(001) electrodes with 4.0 more O per nm²", "series": ["A vacancy of O, in a stack of amorphous SiO₂ between TaN(001) electrodes with 4.0 more O per nm², by its depth"], "model": "The clean cell has 281 atoms and an area of 126 Å², with sides of 11.2 and 11.2 Å. It repeats the electrode and the oxide with no vacuum, so it's a shorted capacitor with two interfaces, whose outer planes of metal are 19.9 Å apart. The electrode is 5 atomic planes of stoichiometric rock-salt TaN(001). It has r²SCAN's lattice. The oxide has 5 O atoms beyond its formula for each interface. The learned potential PET-MAD melted the oxide and cooled it over 19 ps to its bulk's density, with springs that kept the electrode whole, the silica fully bonded and the layers from mixing. r²SCAN took the lowest of 3 such stacks, tried 28 local disturbances on it (none of the last round lowered it by over 0.06 eV), and relaxed its atoms and period. It is one model, and a real interface has many structures. A barrier comes from a straight line through the oxide's inner potentials, extended towards the metal, though in a glass they can bend. ", "method": "Plane-wave PAW DFT, with waves that fade out about a cutoff of 510 eV and end at 561, a shifted 2×2×1 k-mesh and 0.2 eV of Gaussian smearing, extrapolated to none. The meta-GGA r²SCAN and the screened hybrid HSE06 each relaxed all the atoms, and the meta-GGA LAK is a single point on r²SCAN's structures. Each functional's last run had a search for lower electronic states, and a free spin unless a note says otherwise. A hybrid gives the oxide the widest gap of these, and is the least suited to the metal. The learned potential PET-MAD relaxed 14 starts at this site. r²SCAN relaxed 3 of the resulting forms and the unrelaxed site, and then the lowest with its ions moved as for a higher and a lower charge. HSE06 began from r²SCAN's lowest, from any near rival of another charge, from the unrelaxed site, and with those moves if a level lay near the Fermi level. Before r²SCAN's lowest form was chosen, another learned potential relaxed 64 distortions of the best so far, and r²SCAN relaxed 3 of the new forms that it gave. The lattice is the clean stack's. Every formation energy includes r²SCAN's step to a 4×4×1 mesh, which is +0.00 eV. The oxide's band edges are its bulk's in the same functional, lined up by the potential at its inner atoms. A glass's lie in the tails of its bands. The cell is neutral, so any charge on the defect comes from the electrodes, whose Fermi level sets it. Every value is for this cell's 8.0 × 10¹³ defects per cm², with no correction to a lone defect. Inside the oxide that density favours smaller charges, lowers a positive defect's levels and raises a negative one's. No value has vibrations or temperature.", "known_errors": "Against 10 measured barriers for electrons, in stacks with stoichiometric interfaces, HSE06 was 1.34 eV off on average (42% of their size), mostly too low. That failed our check, as it did no better between like cases than predicting no change. Against 8 measured barriers for electrons, in stacks with oxidised interfaces, HSE06 was 0.80 eV off on average (25% of their size), mostly too low. That failed our check, as it did no better between like cases than predicting no change. A defect's shift of the barrier had the measured sign in 9 of 9 cases in HSE06, as a median over sites, though 7 of those medians were under 0.1 eV. No formation energy or size of a shift was checked. Where this model's barriers differ from a real gate's, a defect inside the oxide can take another charge there, and its energy differs by about its charge times that. In r²SCAN, doubling the cell's area (at one k-point) lowered the formation energies of charged defects inside the oxide by 0.07 to 0.21 eV in HfO₂ (four cases, averaging 3.5% of their mean size) and by 0.4 to 0.5 eV in SiO₂ (three, 23%). It moved two in amorphous Al₂O₃ by −0.1 and +0.7 eV, the second of which had rebuilt the small cell's glass, and two at an interface by up to 0.06 eV. A harder search, from other random starts, agreed within 0.02 eV in 22 of 23 sampled cases, and lowered one O vacancy in a glass by 1.4 eV (23%). Both used only PET-MAD. Further starts from another learned potential lowered 5 of 50 cases by over 0.1 eV, by a median of 0.4 eV (19%) and up to 4.8, and the method says whether this case had those. No search annealed, so a lower form can still be missed, above all in a glass.", "notes": ["In the scavenging energy for a vacancy of N, the O ended 1.8 Å from that site, in a void beside it. "], "conventions": "A formation energy exchanges atoms with O₂ molecules. Edges and peaks count from the Fermi level, and the near atoms' places from the defect, with z rising through the oxide from interface 1 to 2. The barrier runs from the Fermi level to the oxide's conduction edge, and HSE06's is for its own relaxed stack. The bands' shift fades towards a far electrode because the two are shorted. A peak is one in the density of Kohn–Sham states on the oxide's atoms near the defect, between −5 and +2.8 eV, and isn't a charge transition level. An orbital of both spins that lay wholly on those atoms would count as two states. The defect's charge state counts from the clean site, and is inferred from the count of electrons, the spin and the electrode's gain of Bader electrons, where those agree. Other charge states are given if they were found within 0.7 eV in r²SCAN, or 0.35 in HSE06. The electrode's gain is a tenth to four fifths of the charge, since the oxide's polarisation offsets part of it, and its outer layer can take part. The energy of moving this site's O atom elsewhere is the vacancy's formation energy plus that of the O in its new place, in a separate cell with r²SCAN's structure, so the two don't interact. A negative scavenging energy means that the electrode's interior would take it. An O that is added at the interface often takes another's site and pushes that one along it or into the oxide, so its energy depends on this model's structure.", "the_site_in_the_clean_stack_in_r²SCAN": [{"atom": "O201", "bonds_angstrom": ["Si 1.67", "Si 1.67"], "bader_charge": -1.66}], "formation_energy_eV": {"HSE06": 5.69, "LAK": 5.68, "r²SCAN": 5.77}, "inferred_charge_state": {"HSE06": "0", "LAK": "0", "r²SCAN": "0"}, "scavenging_energies_eV": {"between the electrode's inner atoms": {"HSE06": 4.98, "LAK": 3.51, "r²SCAN": 4.35}, "in a void beside a vacancy of N that the electrode already has": {"HSE06": 4.66, "LAK": 3.83, "r²SCAN": 4.24}}, "moving_its_O_to_the_nearer_interface_eV": {"HSE06": 2.32, "LAK": 1.8, "r²SCAN": 2.07}, "electron_barrier_of_the_clean_interface_eV": {"HSE06": 3.38, "LAK": 2.73, "r²SCAN": 3.01}, "agreement_of_the_functionals": {"formation_energy": "the same sign in all, with a spread of 0.09 eV, or 2% of its mean size"}, "relaxed_structure": {"HSE06": {"bonds_angstrom": {"Si144": {"O204": 1.63, "O167": 1.68, "O178": 1.69}, "Si188": {"O259": 1.6, "O154": 1.63, "O178": 1.67}}, "distances_across_the_vacancy_angstrom": {"Si144–Si188": {"now": 2.17, "clean": 2.28}}, "largest_move_of_a_host_atom_angstrom": {"within 5 Å": 0.09, "beyond": 0.12}, "near_atoms_angstrom": {"Si144": [0.03, -1.03, 1.16], "Si188": [1.47, -0.63, -0.42], "O178": [1.11, -2.07, 0.37], "O167": [0.96, -0.35, 2.37], "O154": [2.67, 0.07, 0.43], "O204": [-1.39, -1.66, 1.65], "O259": [1.88, -0.6, -1.96], "Si213": [2.51, 0.09, 2.06], "O233": [-1.68, 2.78, -0.97], "O256": [-0.93, -3.01, -1.49], "O217": [-2.65, -1.28, -2.08], "O262": [-1.24, 1.85, 3.06], "O214": [-3.5, 1.68, 0.88], "Si238": [2.6, 0.33, -3.08], "O274": [-3.26, 1.28, -2.07], "Si267": [-1.77, -2.44, -2.74], "O225": [2.69, 3.07, 0.55]}}, "r²SCAN": {"bonds_angstrom": {"Si144": {"O204": 1.63, "O167": 1.68, "O178": 1.7}, "Si188": {"O259": 1.6, "O154": 1.64, "O178": 1.68}}, "distances_across_the_vacancy_angstrom": {"Si144–Si188": {"now": 2.18, "clean": 2.28}}, "largest_move_of_a_host_atom_angstrom": {"within 5 Å": 0.08, "beyond": 0.07}}}, "other_minima_without_the_electronic_search": {"HSE06": [{"eV_higher": 0.56}], "r²SCAN": [{"eV_higher": 0.55, "spin_in_the_oxide_muB": 1.9}, {"eV_higher": 0.66, "spin_in_the_oxide_muB": 1.9}, {"eV_higher": 0.72, "spin_in_the_oxide_muB": 1.0}]}, "electrons": {"HSE06": {"oxide_edges_nearest_the_defect_in_the_clean_stack_eV": {"valence": -4.11, "conduction": 3.36}, "those_edges_as_the_layer_of_defects_shifts_them_eV": {"valence": -4.11, "conduction": 3.36}, "peaks_that_it_adds_in_that_gap": [{"eV": -1.65, "state": "filled", "states_on_the_near_atoms": 2.0, "mostly_on": ["Si144", "Si188", "O178"]}], "bader_electrons_gained_by_the_electrode": 0.01, "bader_charges": {"Si144": 2.43, "Si188": 2.58}, "their_changes_from_the_clean_stack": {"Si144": -0.87, "Si188": -0.72}, "spin_on_the_near_atoms_muB": 0.0, "shift_of_the_oxide's_bands_eV_by_distance_from_that_interface": {"4 Å": -0.01, "7 Å": 0.02, "10 Å": 0.02, "13 Å": 0.02, "16 Å": 0.01}}, "LAK": {"oxide_edges_nearest_the_defect_in_the_clean_stack_eV": {"valence": -3.51, "conduction": 2.71}, "those_edges_as_the_layer_of_defects_shifts_them_eV": {"valence": -3.5, "conduction": 2.72}, "peaks_that_it_adds_in_that_gap": [{"eV": -1.41, "state": "filled", "states_on_the_near_atoms": 1.9, "mostly_on": ["Si144", "Si188", "O178"]}], "bader_electrons_gained_by_the_electrode": 0.0, "bader_charges": {"Si144": 2.46, "Si188": 2.62}, "their_changes_from_the_clean_stack": {"Si144": -0.89, "Si188": -0.74}, "spin_on_the_near_atoms_muB": 0.0, "shift_of_the_oxide's_bands_eV_by_distance_from_that_interface": {"4 Å": -0.01, "8 Å": 0.01, "11 Å": 0.02, "13 Å": 0.02, "16 Å": 0.01}}, "r²SCAN": {"oxide_edges_nearest_the_defect_in_the_clean_stack_eV": {"valence": -3.37, "conduction": 2.99}, "those_edges_as_the_layer_of_defects_shifts_them_eV": {"valence": -3.36, "conduction": 3.0}, "peaks_that_it_adds_in_that_gap": [{"eV": -1.26, "state": "filled", "states_on_the_near_atoms": 2.0, "mostly_on": ["Si144", "Si188", "O178"]}], "bader_electrons_gained_by_the_electrode": 0.0, "bader_charges": {"Si144": 2.44, "Si188": 2.58}, "their_changes_from_the_clean_stack": {"Si144": -0.87, "Si188": -0.74}, "spin_on_the_near_atoms_muB": 0.0, "shift_of_the_oxide's_bands_eV_by_distance_from_that_interface": {"4 Å": -0.01, "8 Å": 0.01, "11 Å": 0.02, "13 Å": 0.02, "16 Å": 0.01}}}, "run_times": ["search of the defect's forms with the learned potential PET-MAD, 5 runs (280 to 282 atoms): 229 to 594 s each on 16 vCPUs (AMD EPYC, Intel Xeon).", "relaxation with r²SCAN, 23 runs (280 to 282 atoms): 135 to 1,531 s each on 16 vCPUs (AMD EPYC, Intel Xeon).", "single point with r²SCAN, 13 runs (280 to 282 atoms): 289 to 1,458 s each on 32 vCPUs (AMD EPYC).", "relaxation with r²SCAN, 9 runs (280 atoms): 433 to 1,244 s each on 32 vCPUs (AMD EPYC, Intel Xeon).", "relaxations with a learned potential, and not DFT, 5 runs (280 to 282 atoms): 12 to 16 s each on one shared H100.", "single point with HSE06, 6 runs (280 to 282 atoms): 190 to 238 s each on one H200.", "relaxation with HSE06, 5 runs (280 to 281 atoms): 55 to 134 s each on one H200.", "single point with LAK, 7 runs (280 to 282 atoms): 858 to 2,120 s each on 32 vCPUs (AMD EPYC, Intel Xeon).", "survey of an interstitial's places with the learned potential PET-MAD, 2 runs (282 atoms): 167 to 201 s each on 16 vCPUs (AMD EPYC).", "single point with PBEsol, 5 runs (280 to 282 atoms): 390 to 928 s each on 32 vCPUs (AMD EPYC).", "single point with HSE06 (281 atoms): 249 s on one H100."]}